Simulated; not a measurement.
{"series": "The residual resistivity of aluminides with Ar on sites of Al, about 6 for each 100 of all the crystal's sites", "what_changes": "the host", "about": "These values are gathered from the members' own records, and the series may have further members that aren't given here. A pair of members is compared in the methods that have both. The methods disagree on it if two put it in opposite orders, each by more than any stated margin, and it's otherwise too close to tell if one is within that margin. Signs are counted likewise. A percentage is null where the mean size is within the margin. Agreement between methods doesn't show that they're right.", "quantities": [{"quantity": "the residual resistivity, in µΩ·cm", "methods_and_checks": ["The Kubo–Greenwood formula on plane-wave DFT in VASP, with our own extrapolation from an added scattering rate η to none, in three random supercells of about 200 sites, with their atoms at rest after relaxations by a learned potential and then PBEsol. The cells' scatter leaves a value unsure by several per cent or more, in all the methods alike, so close members' order is unsure. We didn't calculate whether a crystal would hold so much disorder. We compared about 680 of our results with about 3 defects for each 100 sites, in PBEsol, with the dilute limit by another method and program, which they needn't match exactly. In hosts with ample carriers, about 530 defects with no spin gave a median of 0.99 times that limit, with four fifths between 0.78 and 1.22 times, and all between 0.3 and 2.5. Another 70 weak scatterers, whose limit is under 5 µΩ·cm, gave 0.8 to 2.3 times, and 34 that were run with spin 0.2 to 1.9. In semimetals and other hosts with few carriers, 46 gave 0.1 to 3.3 times. That leaves out the cases that we call unresolved and ten whose guests lay in another place, and no larger amount was compared. The functionals share these errors, so their spread is no bound on them. This method narrowly passed its lab check on crystals. r²SCAN (or PBEsol, for three with moments) was off by a factor of 1.32 on average, where our limit for passing is 1.35, against the measured residual resistivities of 21 crystals with 2 to 26% of vacancies or solutes. It gave 0.6 to 1.3 times the measured value, but 3.5 times for one nitride whose perfect crystal is unstable. It put in the right order all ten pairs that differ only in amount, and whose measured values differ by over 20%. None had interstitials or exchanged atoms, and none was of NiAl, TiN, Ru, Mo, Rh or Ir."], "members": [{"member": "CuAl2 (θ phase), with 6.2 for each 100 of all its sites, which is 9% of its Al sites", "note": "In the relaxation up to 20% of a cell's atoms on sites moved by over 0.6 Å, so the lattice has partly rebuilt itself, and the name says only how it began. A cell changed its shape by 3%, which a film's surroundings might not allow. A relaxation stopped early, with forces of up to 0.09 eV/Å and pressures of up to 0.1 GPa.", "r²SCAN": 65.2, "PBEsol": 60.7, "LDA": 59.8}, {"member": "NiAl (CsCl type), with 6.1 for each 100 of all its sites, which is 12% of its Al sites", "note": "In the relaxation up to 51% of a cell's atoms on sites moved by over 0.6 Å, so the lattice has partly rebuilt itself, and the name says only how it began. A cell changed its shape by 12%, which a film's surroundings might not allow.", "r²SCAN": 75.7, "PBEsol": 71.9, "LDA": 70.6}], "agreement": {"margin": 2.0, "all methods": {"on_each_member's_sign": {"agree": 2, "disagree": 0}, "on_each_pair's_order": {"agree": 1, "disagree": 0}}, "PBEsol against r²SCAN": {"on_each_member's_sign": {"agree": 2, "disagree": 0}, "on_each_pair's_order": {"agree": 1, "disagree": 0}, "mean_difference": -4.15, "mean_absolute_difference_as_percent_of_the_mean_size": 5.9, "mean_absolute_difference_in_changes_between_members_as_percent_of_their_mean_size": 6.7}, "LDA against r²SCAN": {"on_each_member's_sign": {"agree": 2, "disagree": 0}, "on_each_pair's_order": {"agree": 1, "disagree": 0}, "mean_difference": -5.25, "mean_absolute_difference_as_percent_of_the_mean_size": 7.5, "mean_absolute_difference_in_changes_between_members_as_percent_of_their_mean_size": 2.9}}}]}